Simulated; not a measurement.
{"formula": "Sc2Fe2In", "space_group": "C2/m", "property": "magnetic moments under pressure", "method": {"name": "r²SCAN, from cells of slightly less and more volume with the shape and atoms relaxed, at 0 K", "program": "dft", "known_error": "In our tests of r²SCAN on three strongly magnetic metals, the net moment's fall with pressure was within 12% of the measured one in two of them, but three times too small in YFe₂, and in 29 crystals whose d ln m/d ln V was 1 or more, another meta-GGA found no magnetic order in half, and typically differed by a factor of two in the rest."}, "notes": ["The remaining notes are on the crystal's structure and ground state.", "r²SCAN puts the magnetic metals Cr, Fe and Co too low in energy beside many of their compounds, so one that has been made can seem unstable, most of all where that element is among its competing phases.", "r²SCAN can give a metal moments that are too large, or that the real one lacks, and can choose the wrong order."], "caution": "The crystal's structure or ground state is in some doubt; see the notes after the results.", "structure": {"cell": {"a": 8.071, "b": 4.609, "c": 5.443, "beta": 119.2}, "sites": [["Sc", "4i", 0.2196, 0, 0.6572], ["Fe", "4i", 0.4166, 0, 0.2521], ["In", "2a", 0, 0, 0]], "relaxed_in": "r²SCAN", "starting_structure": "a guess, made by putting other elements into a structure that a learned potential had relaxed, and scaling its cell"}, "values": {"log_moment_slope_with_log_volume": 0.69, "hydrostatic_bulk_modulus_GPa": 85.3}, "ground_state": {"method": "r²SCAN", "program": "dft", "energy_above_hull_meV_per_atom": 213, "magnetic_order": "antiferromagnetic", "kind_of_order_is_decided_in_this_method": false}, "notes_on_the_results": {"notes": ["With 2% less and more volume (steps of 0.02 in ln V), and the shape and atoms relaxed, in the same magnetic order, the pressure changes by +1.78 and −1.64 GPa, which is a bulk modulus of 85.3 GPa. Each 1% of volume changes a by 0.36%, b by 0.32% and c by 0.32%, and the angles too.", "The integral of the spin density's size, which is 1.32 μB per atom, changes by −1.41% when squeezed and by +1.35% when stretched, so d ln m/d ln V is 0.69.", "The remaining notes are on the crystal's structure and ground state.", "The crystal's structure is within 0.1 Å of space group R-3m.", "The crystal's relaxation began in space group Immm with 5 atoms in the primitive cell, and didn't keep that symmetry.", "Another structure of this formula, one built by analogy with a form of Sc₂Ni₂In, in space group P4/mbm, lies 58 meV per atom below the crystal.", "The magnetic order is undecided, since the lowest states are too close to rank with confidence."]}, "run_times": {"this_property": ["r²SCAN relaxation in a fixed cell, 9 runs (10 atoms, 576 k-points, spin-polarised): from 30 s (2 steps) to 69 s (5 steps) on 16 vCPUs (AMD EPYC), summing to 6.7 min."]}}